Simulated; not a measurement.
{"material": "amorphous B₇₄H₁₈N₈ at 2.446 g/cm³", "nominal_atomic_percent": {"B": 74.0, "H": 18.0, "N": 8.0}, "how_its_cells_were_made": "Learned potentials (NEPs) cooled 6 melts of about 113 atoms (starting temperature 2300 to 3400 K) at 5.1 to 21 K/ps, at the stated density. Of several coolings of each, the amorphous one of lowest energy was annealed by the learned potential PET-MAD. The amorphous ones were 6 from NEP89. VASP, in r²SCAN+rVV10 without spin, then relaxed each glass's atoms at 0 K. Springs hindered gas molecules from forming while it was hot. The density is an input. So fast a quench leaves far more dangling bonds than a real film has, and the composition may really crystallise or unmix.", "cell": "Number 6 of 6. One cell's values scatter about the glass's.", "atoms_in_the_cell": {"B": 84, "H": 21, "N": 9}, "structure": {"method": "A learned potential's quench, last relaxed in r²SCAN+rVV10 by our DFT code.", "cubic_cell_side_angstrom": 8.948, "positions_angstrom": {"B": [[8.78, 1.58, 7.86], [8.23, 1.04, 1.97], [5.63, 8.84, 2.05], [6.68, 1.2, 1.32], [7.2, 6.43, 3.69], [2.3, 7.34, 4.35], [4.0, 2.03, 3.21], [5.76, 5.09, 8.45], [8.44, 7.05, 7.68], [1.75, 0.41, 3.95], [1.93, 1.49, 0.96], [3.17, 1.77, 8.84], [6.53, 7.22, 1.33], [4.18, 0.51, 8.78], [2.72, 2.48, 7.43], [1.1, 6.09, 4.16], [2.85, 4.84, 2.75], [0.1, 8.48, 1.49], [1.04, 0.51, 7.34], [2.19, 8.08, 7.41], [8.05, 7.13, 2.13], [1.54, 3.61, 7.71], [4.8, 3.1, 2.13], [7.88, 3.85, 3.02], [8.81, 2.51, 2.54], [2.42, 7.47, 0.04], [1.17, 2.27, 6.7], [1.78, 8.83, 1.3], [4.22, 0.82, 4.5], [1.87, 7.29, 1.68], [2.53, 1.94, 5.73], [1.47, 5.82, 2.37], [3.74, 2.88, 4.68], [3.32, 4.1, 7.23], [2.43, 3.5, 3.83], [5.86, 3.31, 8.38], [1.5, 6.03, 0.61], [0.27, 2.03, 0.63], [8.37, 8.67, 3.04], [4.24, 5.87, 3.49], [3.39, 4.69, 4.44], [6.11, 2.72, 1.06], [2.63, 8.32, 2.82], [1.82, 5.11, 6.88], [7.59, 2.14, 6.73], [3.27, 5.3, 6.01], [6.06, 5.64, 1.12], [6.38, 4.08, 2.21], [1.14, 3.01, 1.57], [8.43, 6.28, 4.72], [1.33, 2.3, 3.35], [6.72, 7.91, 2.94], [2.56, 8.23, 5.75], [2.33, 0.36, 8.63], [1.94, 4.53, 1.25], [5.23, 1.64, 6.61], [4.3, 4.24, 8.49], [0.62, 7.58, 5.03], [0.67, 3.97, 6.3], [0.63, 3.72, 0.13], [6.94, 4.29, 0.49], [8.25, 8.83, 7.6], [8.72, 5.8, 3.01], [4.44, 4.11, 5.63], [1.26, 6.5, 7.72], [1.21, 3.0, 4.98], [6.87, 0.67, 3.0], [0.65, 7.92, 6.7], [8.01, 7.69, 0.32], [4.49, 2.74, 0.46], [2.55, 1.08, 2.53], [5.58, 6.97, 4.07], [3.94, 2.65, 6.33], [4.84, 4.99, 2.18], [3.87, 7.58, 3.7], [5.82, 5.26, 3.81], [1.72, 4.85, 5.12], [8.61, 2.68, 4.27], [8.92, 6.06, 8.89], [4.5, 5.57, 0.54], [8.1, 0.61, 0.35], [3.66, 4.17, 1.17], [4.18, 0.21, 2.88], [6.62, 1.31, 4.51]], "H": [[7.58, 6.51, 7.1], [5.89, 8.85, 7.7], [5.0, 6.88, 6.12], [8.18, 4.48, 7.9], [8.15, 5.51, 5.56], [8.06, 4.0, 4.25], [8.44, 4.15, 6.41], [6.05, 5.76, 7.53], [4.31, 8.58, 0.61], [8.72, 4.65, 2.45], [3.88, 6.65, 0.33], [4.41, 8.65, 7.03], [8.76, 0.57, 4.84], [7.33, 8.92, 6.84], [6.63, 7.66, 0.15], [5.99, 0.27, 0.82], [6.38, 3.54, 5.07], [3.62, 6.39, 6.24], [6.45, 4.94, 5.84], [6.65, 7.05, 5.91], [5.69, 8.4, 5.58]], "N": [[5.88, 4.43, 5.16], [8.35, 4.62, 8.91], [7.69, 1.98, 5.21], [2.76, 0.62, 5.12], [5.73, 7.32, 5.56], [6.32, 2.51, 7.22], [4.99, 0.36, 7.56], [5.47, 0.95, 5.28], [0.32, 8.86, 4.23]]}}, "density": {"method": "It's an input.", "g_per_cm3": 2.45}, "pressure": {"method": "The static pressure at that density, in r²SCAN+rVV10 by our DFT code.", "known_error": "It was within 1.5 GPa of VASP's in 19 films. It depends on the quench, and isn't a prediction of a deposited film's stress.", "caution": "Some of these results are doubtful; see the notes after them.", "gpa": 14.6, "notes_on_the_results": {"caution": ["At this density the quenched network is strongly compressed, so the values below aren't those of a film that is free of stress."]}}, "thermal_conductivity": {"method": "Calculated by the harmonic theory of Allen and Feldman, in r²SCAN+rVV10 without spin, by our plane-wave PAW DFT code. That relaxed the cell's atoms again at its volume, to 0.003 eV/Å, and found its force constants by perturbation theory, at 500 eV and the k-point (¼, ¼, ¼). They were interpolated to 4×4×4 wavevectors. The long-ranged forces of the Born charges are left out in this cell, where the filled and empty levels at that k-point, which may be a defect's, lie within 0.5 eV, and the levels there are smeared by 0.05 eV. A mode's diffusivity sums its couplings to the others by the heat flux, and we gave that sum's delta function a Gaussian's standard deviation of 2.2 meV, which is four spacings of the lower half of the modes. The modes have Bose–Einstein statistics, and the structure is frozen at every temperature. Anharmonicity, the long free paths of sound waves, any electrons' heat and a film's interfaces are left out.", "known_error": "It failed its check, and can read far too low. For 17 films of silicon nitride, silicon and carbon at room temperature, it gave a median 0.7 of the measured value, and 0.4 to 1.0 for eight in ten. It told them apart no better than one constant does. Hydrogenated silicon came out at a third of the measured value, and a bulk diamond-like carbon at under a tenth. Three carbon films read 0.8 to 1.5 at room temperature, and 0.4 to 0.9 at 100 K.", "cautions": ["Some of these results are doubtful; see the notes after them."], "at_300_k_w_per_m_k": 1.55, "along_x_y_and_z_at_300_k_w_per_m_k": [1.54, 1.58, 1.54], "by_temperature_w_per_m_k": {"100 K": 0.459, "150 K": 0.8, "200 K": 1.1, "250 K": 1.35, "300 K": 1.55, "400 K": 1.83, "500 K": 1.99, "600 K": 2.1}, "notes_on_the_results": {"cautions": ["In this cell, halving or doubling the Gaussian changes the value at 300 K by 12%.", "In this cell, halving or doubling the Gaussian changes the value at 100 K by 35%."]}}, "run_times": ["r²SCAN+rVV10 relaxation, perturbation theory and Allen–Feldman sums in our DFT code (114 atoms): 298 s on 16 vCPUs (AMD EPYC)."]}